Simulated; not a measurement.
{"formula": "LiAlO2", "space_group": "R-3m", "property": "phonon spectrum", "method": {"name": "harmonic phonons by finite displacements in r²SCAN", "program": "The DFT code for the forces and phonopy 4.13 for the interpolation, with our own scripts for the force constants and sums", "known_error": "In our tests of r²SCAN on insulators without moments, the highest optical frequency at Γ, without any longitudinal shift, was typically 1.3% from the measured one (91 crystals) and the entropy at 298 K 1.2% (62), with nine in ten within about 6 and 4%, but one soft polar mode was 30% too low."}, "notes": ["The force constants are from frozen waves at 35 distinct wavevectors, on a superlattice that is at least 22 Å across.", "The LO–TO splitting is from Born charges and ε∞ found by perturbation theory with r²SCAN.", "The optical frequencies at Γ are without the shift of the longitudinal modes.", "The sums over the modes are given whether or not the crystal survives to each temperature, and leave out anharmonicity and thermal expansion.", "An instability between the calculated wavevectors could be missed, as could a weak one to a uniform strain.", "The Debye temperature is that of a Debye spectrum with the same mean frequency, and can lie far from the usual one, which rests on the sound waves.", "The dispersion's lines are in the reciprocal axes of the conventional cell, and run from Γ up to the wave that doubles the primitive cell. A point with * is interpolated, which is least sure for the lowest branches, and can make a real mode imaginary. At ζ = 0 the longitudinal modes have their shift for that direction.", "Wavevectors q are in the reciprocal axes of the conventional cell.", "The remaining notes are on the crystal's structure and ground state.", "The measured crystal that matches it was made under high pressure, and may be only metastable at normal pressure.", "The gap in r²SCAN is typically 20 to 30% too narrow, by our tests."], "structure": {"cell": {"a": 2.797, "c": 14.162}, "sites": [["Li", "3a", 0, 0, 0], ["Al", "3b", 0, 0, 0.5], ["O", "6c", 0, 0, 0.2385]], "relaxed_in": "r²SCAN", "starting_structure": "a measured one from the Crystallography Open Database"}, "values": {"has_imaginary_modes": false, "highest_frequency_cm-1": 856, "optical_frequencies_at_gamma_cm-1": [258, 258, 406, 427, 427, 475, 475, 656, 733], "highest_longitudinal_frequency_at_gamma_cm-1": 856, "frequencies_at_zone_boundary_cm-1": {"q = (0, 0, 3/2)": [110, 110, 224, 238, 238, 423, 423, 479, 479, 527, 720, 853], "q = (0, 1/2, 1)": [280, 284, 354, 384, 400, 418, 462, 485, 535, 646, 667, 709], "q = (1/2, 0, 1/2)": [290, 343, 347, 384, 410, 412, 493, 530, 534, 613, 659, 673]}, "dispersion_cm-1": {"(ζ, 0, 0)": {"ζ = 0": [0, 0, 0, 258, 287, 406, 427, 427, 475, 656, 733, 850], "ζ = 3/8": [264, 277, 318, 399, 422, 434, 483, 496, 523, 597, 624, 755], "ζ = 3/4": [226, 245, 267, 321, 384, 416, 431, 503, 522, 585, 698, 744], "ζ = 9/8": [136, 182, 223, 259, 281, 426, 438, 456, 486, 579, 724, 818], "ζ = 3/2": [280, 284, 354, 384, 400, 418, 462, 485, 535, 646, 667, 709]}, "(ζ, ζ, 0)": {"ζ = 0": [0, 0, 0, 258, 287, 406, 427, 427, 475, 656, 733, 850], "ζ = 1/6*": [191, 279, 311, 367, 404, 404, 473, 484, 520, 615, 616, 787], "ζ = 1/4": [266, 359, 401, 402, 424, 443, 464, 512, 540, 603, 618, 703], "ζ = 1/3*": [296, 376, 380, 408, 436, 437, 518, 548, 560, 611, 615, 624], "ζ = 1/2": [280, 284, 354, 384, 400, 418, 462, 485, 535, 646, 667, 709]}, "(0, 0, ζ)": {"ζ = 0": [0, 0, 0, 258, 258, 427, 427, 475, 475, 642, 656, 856], "ζ = 3/8*": [40, 40, 78, 256, 256, 426, 426, 476, 476, 612, 679, 856], "ζ = 3/4": [74, 74, 149, 249, 249, 425, 425, 477, 477, 574, 701, 855], "ζ = 9/8*": [100, 100, 203, 241, 241, 424, 424, 478, 478, 541, 715, 853], "ζ = 3/2": [110, 110, 224, 238, 238, 423, 423, 479, 479, 527, 720, 853]}}, "density_of_states": {"bin_width_cm-1": 50, "percent_of_modes": [0, 0, 1, 2, 4, 11, 7, 11, 17, 11, 9, 7, 9, 4, 4, 2, 1, 0]}, "mean_frequency_cm-1": 459, "mean_frequency_by_element_cm-1": {"Li": 377, "Al": 445, "O": 507}, "debye_temperature_of_the_mean_frequency_K": 880, "widest_gap_cm-1": 0, "zero_point_energy_meV_per_atom": 85.3, "vibrational_free_energy_meV_per_atom": {"50 K": 85, "100 K": 85, "200 K": 82, "298 K": 73, "600 K": 14, "1000 K": -118}, "vibrational_entropy_J_per_K_mol_atoms": {"50 K": 0.1, "100 K": 1.1, "200 K": 5.8, "298 K": 11.5, "600 K": 25.5, "1000 K": 37.4}, "isochoric_heat_capacity_J_per_K_mol_atoms": {"50 K": 0.4, "100 K": 3.1, "200 K": 11.4, "298 K": 16.8, "600 K": 22.4, "1000 K": 24.0}, "isochoric_specific_heat_at_298_K_J_per_g_K": 1.02, "mean_on_site_force_constant_N_per_m": {"Li": 63, "Al": 361, "O": 261}, "rms_displacement_along_one_axis_at_298_K_Å": {"Li": 0.105, "Al": 0.056, "O": 0.061}, "rms_displacement_along_one_axis_at_0_K_Å": {"Li": 0.084, "Al": 0.041, "O": 0.049}, "rms_displacement_by_axis_at_298_K_Å": {"Li": {"c": 0.095, "perpendicular to c": 0.11}, "Al": {"c": 0.063, "perpendicular to c": 0.052}, "O": {"c": 0.064, "perpendicular to c": 0.059}}}, "measured": ["Measured on LiAlO2 (phase not stated): Debye temperature 676 K (calorimetric, low-temperature heat capacity).", "Measured: heat capacity 67.83 J/(mol K) (α, 298.15 K).", "Measured on LiAlO2 (phase not stated): standard entropy 53.3 J/(mol K) (298 K)."], "ground_state": {"method": "r²SCAN", "program": "dft", "energy_above_hull_meV_per_atom": 0, "magnetic_order": "none"}, "notes_on_the_results": {"notes": ["The zone's boundary is listed only where a wave doubles the cell. The softest mode there has 51% of its kinetic energy on O and 49% on Al, and moves the atoms mostly perpendicular to c.", "The spectrum has no gap wider than 6 cm⁻¹."]}, "run_times": {"this_property": ["r²SCAN single point, 160 runs: from 4 s (4 atoms, 256 k-points) to 34 s (32 atoms, 32 k-points) on 4 vCPUs (AMD EPYC), summing to 46 min.", "r²SCAN DFPT permittivity and Born charges with their ground state (4 atoms, 256 k-points, further k-points of its own for the field's response): 10 s on 4 vCPUs (AMD EPYC).", "phonopy, phonon spectrum and thermal properties from given force constants (4 atoms): 5 s on 4 vCPUs (Intel Xeon).", "phonopy, phonon density of states from given force constants (4 atoms): 6 s on 4 vCPUs (Intel Xeon).", "phonopy, phonon dispersion from given force constants (4 atoms): 3 s on 4 vCPUs (Intel Xeon).", "Together these used 3.1 vCPU-hours."]}}